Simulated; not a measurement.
{"defect": "interstitial O", "place": "1.2 Å into the Si from interface 2, Si(110) under SiO₂", "stack": "SiO₂ on Si(110)", "series": ["interstitial O in a stack of SiO₂ on Si(110), by its depth at interface 2, Si(110) under SiO₂"], "model": "It repeats 19 Å of Si and 12 Å of amorphous SiO₂, with no vacuum. In the plane the Si has r²SCAN's lattice constant (a = 5.444 Å). The film is one small, fully bonded network of about 2.3 g/cm³, which stands in for the glass. The channel's atoms with one, two and three bonds to O number 10, 1 and 0 at interface 1, and 10, 0 and 0 at interface 2. The cell is one of 48 networks that were annealed by switching bonds under a model of springs, with six H atoms on chosen sorts of site. The learned potential PET-MAD relaxed the lowest, and r²SCAN chose among eight for a low energy, a clean gap, a small field in the channel and a usual density. The cell was aged until 47 anneals and pushes with PET-MAD proposed nothing that r²SCAN put 0.01 eV lower. r²SCAN then relaxed its atoms and its period. A real interface has many local structures, and this is only one.", "method": "Plane-wave PAW DFT in our DFT code, with waves that fade out about a cutoff of 510 eV and end at 561, the one k-point (¼, ¼, ¼) and 0.01 eV of Gaussian smearing. The meta-GGA r²SCAN and the screened hybrid HSE06 each relaxed all the atoms, at a fixed lattice. The learned potential PET-MAD, which knows no charge, relaxed 78 starts near this site and proposed 14 forms. Rough neutral single points, and then the relaxed states' orbitals, suggested which charges could be stable with the Fermi level between about -1.6 and 2.7 eV on HSE06's scale below. No charge past ±4 was tried, nor past ±2 in a cell that differs from the clean one only by an O atom or an added H. r²SCAN relaxed the likeliest forms, and some that were built by rule, with the charge +1, 0, −1 or −2. In each charge that it held, it also relaxed any new form among the lowest two that another learned potential found from those forms and 32 or more distortions. That search had two rounds, whose starts and forms are counted together, repeats included. The second had more and other distortions, and handed up to twice as many forms to r²SCAN. HSE06 relaxed the lowest of them and further starts, with the charge +1, 0, −1 or −2. Each charge's lowest state was then solved again, in every functional, with a free spin and a search for lower electronic states. A charge counts only if it stays at the defect. Its periodic images are removed by this study's own solution of Komsa and Pasquarello's model, with a Gaussian charge and a fitted dipole between layers of calculated permittivity, lined up at the far atoms. As a check, HSE06 relaxed each state again in a cell of twice the area, without that search. A layer's band edges are calculated apart, in the same functional on a k-mesh, and lined up by the potential at its inner atoms. They are the bulk material's, and lack a thin layer's confinement, though a monolayer's are those of the lone sheet. A crystal's have r²SCAN's shift from spin–orbit coupling, which nothing else has, and a glass's lie in the tails of its bands. No energy has vibrations or temperature.", "known_errors": "Against 10 measured levels of dangling bonds at Si and SiC under SiO₂, HSE06 was 0.58 eV off on average (28% of the gap). That failed our check, as it did no better between like cases than predicting no change. On Si its +1/0 levels were on average 0.31 eV too low (28%), and its 0/−1 levels 0.13 eV too high (12%). On SiC those of a C adatom over a second-layer C, which may not be the measured centre, were 2.01 eV too high (62%). Against 46 measured levels of main-group defects in bulk crystals, placed in the middle of such stacks' channels, HSE06 gave a value for 43, and was 0.13 eV off on average (7% of the gap). That missed our marks, but beat predicting no change between like cases. Against 24 measured levels of transition metals placed likewise, HSE06 was 0.18 eV off on average (13% of the gap). That passed our check. Against 9 measured levels in insulators, which are less surely assigned, HSE06 gave a value for 7, and was 0.54 eV off on average (8% of the insulator's calculated gap), mostly too low. That missed our marks, but beat predicting no change between like cases. Against 36 measured valence offsets at insulators, HSE06 was 0.73 eV off on average (36% of their size), mostly too low. That missed our marks, but beat predicting no change between like cases. HSE06's isotropic hyperfine couplings were a median of 22% from 9 measured ones. That missed our marks, but beat predicting no change between like cases. This stack's HSE06 barrier for holes from Si into amorphous SiO₂, as a mean over its interfaces, is 0.91 eV (20%) under the median of 4 laboratories' measurements. This stack's HSE06 barrier for electrons from the valence edge of Si into amorphous SiO₂, as a mean over its interfaces, is 0.33 eV (8%) under the median of 2 laboratories' measurements. A 4×4 k-mesh moved r²SCAN's formation energies of seven defects by up to 0.03 eV (about 1%) in a stack on Si that is 12 Å wide, and a Si vacancy's by 0.18 eV (about 5%) in one of 11 Å. The search for forms had one round unless the method says two, and it can miss a lower one, above all in a glass. After one round, a harder search put some charge over 0.1 eV lower in r²SCAN in 18 of 70 random defects, by 0.55 eV on average (19% of those formation energies) and up to 1.3. After two, a third round did so in 8 of 50 others, by 0.47 eV on average (23% of those formation energies) and up to 1.0. A state with fewer than two unpaired electrons had our DFT code's light search for lower electronic states, and its standard one lowered none of 180 such states. In 139 defects, VASP's r²SCAN levels on the same structures differed by 0.02 eV on average (0.8% of the first layer's HSE06 gap).", "notes": ["In HSE06's charge −1 and −2 the defect's rebonding has left Si32 short of a bond, about 5 Å away and 4.3 Å into the Si from interface 2, Si(110) under SiO₂. A carrier on such an atom counts as staying at the defect, but the place given and the model of the images don't follow it there. ", "In a cell of twice the area, charge −1 didn't stay at the defect or gave no result, so it may be bound only by the small cell.", "At a level outside the gap of Si, one of the two charges would in time give its carrier to those bands. It stays at the defect here, since this thin cell's gap is wider or its own atoms hold it."], "conventions": "Edges, levels and orbitals count from each functional's own valence edge of Si, where that layer comes nearest to the defect. A formation energy has the Fermi level there, and exchanges atoms with O₂ molecules. Atoms keep their numbers in the clean stack. The near atoms' places count from the defect's centre, with z across the layers. Each is at its periodic image nearest that, so a bond may cross the cell's edge. An IAO charge is an atom's charge in our DFT code's intrinsic atomic orbitals. A distortion includes any shift of whole layers against each other, which so small a cell can exaggerate.", "band_edges_eV": {"HSE06": {"Si": {"valence": 0.0, "conduction": 1.13}, "amorphous SiO₂": {"valence": -3.6, "conduction": 3.87}}, "HISS": {"Si": {"valence": 0.0, "conduction": 1.41}, "amorphous SiO₂": {"valence": -4.09, "conduction": 4.45}}, "TASK": {"Si": {"valence": 0.0, "conduction": 1.0}, "amorphous SiO₂": {"valence": -3.38, "conduction": 5.12}}, "r²SCAN": {"Si": {"valence": 0.0, "conduction": 0.76}, "amorphous SiO₂": {"valence": -3.02, "conduction": 3.34}}, "G₀W₀ from HSE06, in the bulk crystal, on HSE06's scale, with no like correction to the defect's levels": {"known_error": "G₀W₀'s edges aren't shown to be better than the hybrids'. It has no vertex terms or vibrations, its gap of Si is 1.41 eV, or 26% over the 1.12 measured at room temperature, and a start from r²SCAN made seven crystals' gaps 6 to 15% narrower.", "Si": {"valence": -0.55, "conduction": 0.86}}}, "lowest held charges as the Fermi level rises through the gap of Si": {"HSE06": ["0"], "HISS": ["0"], "TASK": ["0"], "r²SCAN": ["0"]}, "charge_transition_levels": [{"charges": "0/−1", "eV": {"HSE06": 3.78, "HISS": 4.32, "TASK": 3.82, "r²SCAN": 3.38}, "against Si": {"over the conduction edge": ["HSE06", "HISS", "TASK", "r²SCAN"]}, "in_HSE06": {"both_charges_can_be_the_lowest": false, "note": "The two charges differ in their bonds, so the distortion and any relaxation energy include that rebonding, which may have a barrier.", "from the edges of Si, eV": {"over_valence": 3.78, "under_conduction": -2.66}, "from the edges of amorphous SiO₂, eV": {"over_valence": 7.38, "under_conduction": 0.09}, "at the fixed atoms of charge −1": {"vertical_level_eV": 0.42, "relaxation_energy_eV": 3.37}}}, {"charges": "0/−2", "eV": {"HSE06": 2.41, "HISS": 2.82, "TASK": 2.37, "r²SCAN": 2.1}, "against Si": {"over the conduction edge": ["HSE06", "HISS", "TASK", "r²SCAN"]}, "in_HSE06": {"both_charges_can_be_the_lowest": true, "mass_weighted_distortion_angstrom_root_u": 11.6, "note": "The two charges differ in their bonds, so the distortion and any relaxation energy include that rebonding, which may have a barrier.", "from the edges of Si, eV": {"over_valence": 2.41, "under_conduction": -1.28}, "from the edges of amorphous SiO₂, eV": {"over_valence": 6.01, "under_conduction": 1.47}, "eV in a cell of twice the area": 2.46}}, {"charges": "−1/−2", "eV": {"HSE06": 1.03, "HISS": 1.31, "TASK": 0.91, "r²SCAN": 0.81}, "against Si": {"in the gap": ["HSE06", "HISS", "TASK"], "over the conduction edge": ["r²SCAN"]}, "in_HSE06": {"both_charges_can_be_the_lowest": false, "from the edges of Si, eV": {"over_valence": 1.03, "under_conduction": 0.09}, "from the edges of amorphous SiO₂, eV": {"over_valence": 4.63, "under_conduction": 2.84}, "at the fixed atoms of charge −1": {"relaxation_energy_eV": 0.27}, "at the fixed atoms of charge −2": {"vertical_level_eV": 0.78, "relaxation_energy_eV": 0.26}}}], "U = E(q+1) + E(q−1) − 2E(q), in eV, by q": {"−1": {"HSE06": -2.75, "HISS": -3.01, "TASK": -2.9, "r²SCAN": -2.58}}, "charge_states": [{"charge": "0", "formation_energy_eV": {"HSE06": -3.55, "HISS": -3.84, "r²SCAN": -3.73}, "in_HSE06": {"net_spin_moment_mu_B": 0, "atoms": [{"atom": "O232", "bonds_angstrom": {"Si5": 1.608, "Si16": 1.635}, "bond_angles_degrees": [147.9], "iao_charge": -0.9}, {"atom": "Si5", "bonds_angstrom": {"O232": 1.608, "O231": 1.633, "Si6": 2.332, "Si2": 2.341}, "bond_angles_degrees": [104.3, 106.1, 107.8, 109.7, 111.7, 116.7], "iao_charge": 1.03, "iao_charge_in_the_clean_stack": 0.52}, {"atom": "Si16", "bonds_angstrom": {"O232": 1.635, "Si13": 2.331, "Si23": 2.346, "Si32": 2.388}, "bond_angles_degrees": [100.0, 101.1, 111.6, 114.1, 114.2, 114.5], "iao_charge": 0.57, "iao_charge_in_the_clean_stack": -0.03}], "new_bonds_angstrom": {"Si5–O232": 1.61, "Si16–O232": 1.64}, "broken_bonds_angstrom": {"Si5–Si16": 3.12}, "largest_move_of_a_host_atom_angstrom": {"within 5 Å": 0.39, "beyond": 0.28}, "included_correction_for_periodic_images_eV": 0.0, "near_atoms_angstrom": {"O232": [0.0, 0.0, 0.0], "Si5": [-1.36, -0.01, -0.86], "Si16": [0.7, 0.04, 1.48], "O231": [-0.89, -0.1, -2.43], "Si13": [1.96, -1.92, 1.39], "Si23": [1.98, 2.01, 1.31], "Si2": [-2.5, 1.99, -0.42], "Si6": [-2.52, -1.99, -0.49], "Si32": [-0.84, 0.03, 3.3], "O216": [2.58, -1.71, -2.05], "O221": [2.47, 1.85, -2.08], "Si4": [3.34, -1.86, -0.58], "Si11": [-1.01, -3.78, -0.39], "Si1": [3.36, 1.93, -0.68], "Si10": [-1.12, 3.86, -0.59], "Si21": [0.46, 3.85, 1.24], "Si22": [0.49, -3.78, 1.43]}}, "change of HSE06's formation energy in a cell of twice the area, eV": 0.01, "higher_forms_without_the_electronic_search": {"r²SCAN": [{"eV_higher": 0.22, "net_spin_moment_mu_B": 0, "new_bonds_angstrom": {"Si3–O216": 1.61, "Si4–O232": 1.64, "Si152–O232": 1.63}, "broken_bonds_angstrom": {"Si3–Si4": 3.12, "Si152–O216": 3.81}}, {"eV_higher": 0.53, "net_spin_moment_mu_B": 0, "new_bonds_angstrom": {"Si4–O232": 1.64, "Si8–O216": 1.62, "Si152–O232": 1.63}, "broken_bonds_angstrom": {"Si4–Si8": 3.06, "Si152–O216": 3.22}}, {"eV_higher": 1.33, "net_spin_moment_mu_B": 0, "new_bonds_angstrom": {"Si3–O216": 1.61, "Si4–Si152": 2.35, "Si4–O232": 1.62, "Si13–O232": 1.65}, "broken_bonds_angstrom": {"Si3–Si4": 3.14, "Si4–Si13": 3.14, "Si152–O216": 3.22}}, {"eV_higher": 1.82, "net_spin_moment_mu_B": 0, "new_bonds_angstrom": {"Si4–O232": 1.62, "Si13–Si32": 2.45, "Si16–O232": 1.64}, "broken_bonds_angstrom": {"Si4–Si13": 4.06, "Si16–Si32": 3.52}}]}}, {"charge": "−1", "formation_energy_eV": {"HSE06": 0.23, "HISS": 0.48, "r²SCAN": -0.35}, "in_HSE06": {"net_spin_moment_mu_B": 1, "atoms": [{"atom": "O232", "bonds_angstrom": {"Si4": 1.665, "Si16": 1.712}, "bond_angles_degrees": [119.2], "iao_charge": -0.94}, {"atom": "Si16", "bonds_angstrom": {"O232": 1.712, "Si5": 2.353, "Si13": 2.354, "Si23": 2.368}, "bond_angles_degrees": [85.0, 89.7, 97.3, 115.5, 117.8, 126.7], "iao_charge": 0.45, "iao_charge_in_the_clean_stack": -0.03}, {"atom": "Si32", "bonds_angstrom": {"Si26": 2.373, "Si41": 2.375, "Si34": 2.377}, "bond_angles_degrees": [99.9, 101.4, 103.4], "iao_charge": -0.2, "iao_charge_in_the_clean_stack": 0.0}], "new_bonds_angstrom": {"Si4–O232": 1.67, "Si16–O232": 1.71}, "broken_bonds_angstrom": {"Si16–Si32": 2.91}, "largest_move_of_a_host_atom_angstrom": {"within 5 Å": 0.71, "beyond": 0.4}, "hirshfeld_spins": {"Si8": 0.24, "Si13": 0.17, "Si4": 0.1, "Si32": 0.08}, "hyperfine_couplings_MHz": [{"atom": "Si8", "isotope": "Si-29", "isotropic": -259.5, "principal_values": [-327.9, -227.3, -223.2]}, {"atom": "Si32", "isotope": "Si-29", "isotropic": -123.6, "principal_values": [-140.9, -116.0, -114.0]}, {"atom": "Si13", "isotope": "Si-29", "isotropic": -48.9, "principal_values": [-104.6, -22.3, -19.9]}, {"atom": "Si16", "isotope": "Si-29", "isotropic": -89.4, "principal_values": [-97.0, -86.9, -84.5]}], "localised_orbitals": [{"eV": 0.49, "spin": "up", "filling": 1.0, "share_on_the_near_atoms": 0.32, "largest_shares": {"Si8": 0.13, "Si13": 0.12, "Si32": 0.12, "Si4": 0.07}}, {"eV": 1.33, "spin": "down", "filling": 0.0, "share_on_the_near_atoms": 0.37, "largest_shares": {"Si8": 0.18, "Si13": 0.15, "Si4": 0.09, "Si32": 0.07}}], "included_correction_for_periodic_images_eV": 0.02, "near_atoms_angstrom": {"Si16": [0.81, -0.08, 0.66], "Si5": [-1.18, 0.01, -0.59], "O232": [1.69, -0.43, -0.77], "O231": [-0.82, -0.06, -2.22], "Si23": [1.89, 1.97, 1.17], "Si13": [1.85, -2.01, 1.52], "Si2": [-2.43, 1.97, -0.31], "Si6": [-2.46, -1.94, -0.37], "Si32": [-0.78, 0.01, 3.09], "Si4": [2.99, -1.46, -0.69], "Si11": [-0.99, -3.76, -0.38], "O221": [2.63, 2.04, -2.24], "Si1": [3.39, 2.05, -0.74], "Si21": [0.43, 3.84, 1.26], "Si10": [-1.14, 3.91, -0.55], "Si22": [0.44, -3.86, 1.48], "O216": [2.98, -1.93, -2.27], "Si26": [-2.23, -1.84, 3.37], "Si34": [-2.21, 1.88, 3.41], "Si41": [0.38, 0.02, 5.16]}}, "higher_forms_without_the_electronic_search": {"r²SCAN": [{"eV_higher": 0.11, "net_spin_moment_mu_B": 1, "new_bonds_angstrom": {"Si5–O232": 1.73, "Si11–O232": 1.67}, "broken_bonds_angstrom": {"Si11–Si12": 2.92}}]}}, {"charge": "−2", "formation_energy_eV": {"HSE06": 1.27, "HISS": 1.79, "r²SCAN": 0.46}, "in_HSE06": {"net_spin_moment_mu_B": 0, "atoms": [{"atom": "O232", "bonds_angstrom": {"Si16": 1.692, "Si4": 1.717}, "bond_angles_degrees": [118.2], "iao_charge": -0.95}, {"atom": "Si16", "bonds_angstrom": {"O232": 1.692, "Si13": 2.326, "Si5": 2.347, "Si23": 2.37}, "bond_angles_degrees": [83.9, 91.3, 99.5, 115.1, 116.8, 127.9], "iao_charge": 0.46, "iao_charge_in_the_clean_stack": -0.03}, {"atom": "Si32", "bonds_angstrom": {"Si34": 2.358, "Si41": 2.376, "Si26": 2.376}, "bond_angles_degrees": [99.5, 100.2, 103.5], "iao_charge": -0.24, "iao_charge_in_the_clean_stack": 0.0}], "new_bonds_angstrom": {"Si4–O232": 1.72, "Si16–O232": 1.69}, "broken_bonds_angstrom": {"Si16–Si32": 2.97}, "largest_move_of_a_host_atom_angstrom": {"within 5 Å": 0.77, "beyond": 0.38}, "localised_orbitals": [{"eV": 0.91, "spin": "both", "filling": 1.0, "share_on_the_near_atoms": 0.35, "largest_shares": {"Si8": 0.14, "Si13": 0.12, "Si32": 0.12, "Si4": 0.09}}], "included_correction_for_periodic_images_eV": 0.1, "near_atoms_angstrom": {"Si16": [0.85, -0.1, 0.62], "Si5": [-1.16, 0.01, -0.58], "O232": [1.72, -0.48, -0.79], "O231": [-0.83, -0.07, -2.22], "Si23": [1.89, 1.96, 1.17], "Si13": [1.91, -1.99, 1.47], "Si2": [-2.42, 1.97, -0.28], "Si6": [-2.45, -1.94, -0.36], "Si32": [-0.8, 0.05, 3.08], "Si4": [3.04, -1.57, -0.67], "Si11": [-0.98, -3.75, -0.36], "O221": [2.65, 2.02, -2.23], "Si1": [3.41, 2.02, -0.72], "Si21": [0.45, 3.84, 1.26], "Si10": [-1.13, 3.9, -0.53], "Si22": [0.47, -3.83, 1.49], "O216": [2.97, -1.85, -2.32], "Si26": [-2.23, -1.82, 3.37], "Si34": [-2.22, 1.9, 3.44], "Si41": [0.35, 0.03, 5.15]}}, "change of HSE06's formation energy in a cell of twice the area, eV": 0.12, "higher_forms_without_the_electronic_search": {"r²SCAN": [{"eV_higher": 0.43, "net_spin_moment_mu_B": 0, "new_bonds_angstrom": {"Si5–O232": 1.72, "Si11–O232": 1.73}}]}}], "to_add_to_HSE06's_formation_energies_eV": {"with O from amorphous SiO₂ that is in equilibrium with the element Si": 4.29}, "charges_tried_and_not_held": {"HSE06": {"+1": "a hole lay in the stack's own filled states, wholly or in part"}, "r²SCAN": {"+1": "a hole lay in the stack's own filled states, wholly or in part"}}, "agreement_of_the_functionals": {"formation_energies_of_one_sign": "2 of 3"}, "run_times": ["r²SCAN relaxation in our DFT code (231 atoms): 48 s on 16 vCPUs (AMD EPYC).", "search of the defect's forms with the learned potential PET-MAD, 2 runs (232 atoms): 275 to 382 s each on 16 vCPUs (AMD EPYC, Intel Xeon).", "r²SCAN single point with a search for lower states in our DFT code (231 atoms): 91 s on 16 vCPUs (AMD EPYC).", "r²SCAN rough single points on the proposed forms in our DFT code, 4 runs (232 atoms): 46 to 96 s each on 16 vCPUs (AMD EPYC 9755, Intel Xeon 6975P-C).", "r²SCAN relaxation in our DFT code, 21 runs (231 to 232 atoms): 10 to 26 s each on one H100.", "relaxations with a learned potential, and not DFT, 6 runs (232 atoms): 6 to 14 s each on one shared H100.", "r²SCAN single point with a search for lower states in our DFT code, 4 runs (232 atoms): 10 to 12 s each on one H100.", "HSE06 relaxation in our DFT code (231 atoms): 241 s on 16 vCPUs (AMD EPYC).", "HSE06 single point with a search for lower states in our DFT code, 7 runs (231 to 232 atoms): 29 to 36 s each on one H100.", "HSE06 relaxation in our DFT code, 7 runs (232 to 463 atoms): 14 to 149 s each on one H100.", "HISS single point with a search for lower states in our DFT code, 4 runs (231 to 232 atoms): 44 to 59 s each on one H100.", "TASK single point with a search for lower states in our DFT code, 3 runs (232 atoms): 10 to 12 s each on one H100.", "TASK single point with a search for lower states in our DFT code (231 atoms): 85 s on 16 vCPUs (AMD EPYC).", "HSE06 relaxation in our DFT code (462 atoms): 34 s on one H200."]}